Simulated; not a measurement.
{"formula": "TaW2", "space_group": "Cmcm", "property": "Bader charges", "method": {"name": "r²SCAN, with Bader's analysis of the density", "program": "our DFT code", "known_error": "In our tests on over 100 crystals, our DFT code's and VASP's mean charges of an element differed by 0.01 e in the median, and by about 0.3 e at most, in perchlorates, where our DFT code's match a calculation with all the electrons."}, "notes": ["Sites are numbered by element in the order of the structure's list, and are given only where an element's atoms differ by 0.05 e or more.", "A Bader charge is not an oxidation state: in a salt it's usually smaller, and in an alloy it also counts how the atoms share the space.", "Our own script averages the atoms' charges, and gives any maximum of the density on a bond between two like atoms of a non-metal or metalloid to those atoms.", "Electrons between the atoms, as in an electride, count as an atom's unless the density has a maximum there.", "The values leave out spin–orbit coupling."], "caution": "The crystal's structure or ground state is in some doubt; see the notes after the results.", "values": {"mean_charges_e": {"Ta": 0.75, "W": -0.37}, "charges_of_unlike_sites_e": {"W1": -0.53, "W2": -0.22}, "mean_basin_volumes_Å3": {"Ta": 14.4, "W": 17.5}}, "structure": {"cell": {"a": 3.203, "b": 13.646, "c": 4.526}, "sites": [["Ta", "4c", 0, 0.0829, 0.25], ["W", "4c", 0, 0.4134, 0.25], ["W", "4c", 0, 0.753, 0.25]], "relaxed_in": "r²SCAN", "starting_structure": "a calculated one from the Alexandria database"}, "ground_state": {"method": "r²SCAN", "program": "our DFT code", "energy_above_hull_meV_per_atom": 6, "magnetic_order": "none"}, "notes_on_the_results": {"notes": ["The remaining notes are on the crystal's structure and ground state.", "The crystal lies 6 meV per atom above another structure of this formula, one from OQMD in space group I4/mmm."]}, "run_times": {"this_property": ["Our DFT code, r²SCAN single point with Bader charges (6 atoms, 900 k-points): 61 s on 4 vCPUs (Intel Xeon)."]}}